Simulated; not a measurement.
{"formula": "NaCl", "space_group": "Fm-3m", "property": "the optical frequencies, with the atoms that move in each", "method": {"name": "lattice dynamics at Γ, starting from the crystal as relaxed in optB86b-vdW", "program": "VASP 6.6.1", "run_in": "optB86b-vdW", "as_run": ["VASP calculated the vibrations at Γ from displacements in optB86b-vdW, for the relaxed crystal."], "in_general": "The harmonic frequencies at the zone centre of the primitive cell are calculated in the ground state's own method and magnetic order, for a metal or an insulator. They leave out the longitudinal shift, anharmonicity and the rest of the zone, so they can't show that a crystal is stable. Against 15 or more crystals' measurements, r²SCAN's and HSE06's highest frequency was typically 2 or 3% off, more if soft. Our DFT code gives the force constants, or VASP the forces on displaced atoms, from which our own scripts take them. The scripts impose the crystal's symmetry and the acoustic sum rule, and find the modes."}, "notes": ["VASP calculated the vibrations at Γ from displacements in optB86b-vdW, for the relaxed crystal."], "values": {"lowest_optical_vibration_at_Γ_in_cm⁻¹": 174, "highest_vibration_at_Γ_without_the_longitudinal_shift_in_cm⁻¹": 174}, "structure": {"cell": {"a": 5.615}, "sites": [["Na", "4a", 0, 0, 0], ["Cl", "4b", 0.5, 0.5, 0.5]], "relaxed_in": "optB86b-vdW", "starting_structure": "a measured one from the Crystallography Open Database"}, "notes_on_the_results": {"notes": ["Optical vibrations at Γ in cm⁻¹: 174 (×3). Its kinetic energy is 61% Na and 39% Cl. In a polar crystal these are the transverse frequencies.", "Each element's frequency in cm⁻¹, if one of its atoms moved in every primitive cell, all in step, with the other atoms held, as a root mean square over sites and directions: Na 136 and Cl 109. That leaves out the forces between an atom and its own copies, the nearest 4.0 Å away, so an atom that moved alone could be far faster. The root mean square of all the frequencies at Γ, with the three acoustic ones as zero, is 123 cm⁻¹."]}, "run_times": {"this_calculation": ["VASP, optB86b-vdW forces in one displaced cell for Γ phonons, 2 runs (2 atoms, 6×6×6 k-mesh): 13 to 14 s each on 16 vCPUs (AMD EPYC)."]}}